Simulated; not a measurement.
{"formula": "SrGa2Br6", "space_group": "R3", "property": "effective masses", "method": {"name": "r²SCAN+rVV10 without spin–orbit coupling or phonons, as the bare bands' conductivity masses, averaged over each edge's carriers at 300 K", "program": "The DFT code and BoltzTraP2 26.3.1", "known_error": "We have no test on bands as narrow as its holes', whose masses depend strongly on the functional, and whose real carriers often hop as small polarons, while in our tests the electrons' masses of 12 semiconductors were 8% off HSE06's."}, "notes": ["A carrier's mass is the harmonic mean over directions.", "The distance to the next band is the least at one k-point, among the states within 0.1 eV of the edge.", "Coordinates of k are in the reciprocal axes of the conventional cell.", "The remaining notes are on the crystal's structure and ground state.", "The gap of a halide in r²SCAN+rVV10 is typically 25 to 35% too narrow, by our tests."], "values": {"electron_mass_mₑ": 1.1, "electron_masses_by_direction_mₑ": {"in the ab plane": 0.85, "along c": 3.5}, "electron_density_of_states_mass_mₑ": 1.3, "effective_density_of_conduction_states_at_300_K_per_cm3": 3.8e+19, "conduction_bottom_at": "zone-boundary point k = (0, 0, 1.5)", "distance_to_the_next_conduction_band_eV": 1.03, "hole_mass_mₑ": 3.4, "hole_masses_by_direction_mₑ": {"in the ab plane": 7.8, "along c": 1.6}, "hole_density_of_states_mass_mₑ": 10, "effective_density_of_valence_states_at_300_K_per_cm3": 8.5e+20, "valence_top_at": "near k = (0, 0.36, 1.25)", "distance_to_the_next_valence_band_eV": 0.95}, "structure": {"cell": {"a": 6.894, "c": 21.972}, "sites": [["Sr", "3a", 0, 0, 0], ["Ga", "3a", 0, 0, 0.2785], ["Ga", "3a", 0, 0, 0.387], ["Br", "9b", 0.0105, 0.3418, 0.0929], ["Br", "9b", 0.0126, 0.6732, 0.9061]], "relaxed_in": "r²SCAN+rVV10", "starting_structure": "a calculated one from the Open Quantum Materials Database"}, "ground_state": {"method": "r²SCAN+rVV10", "program": "dft", "energy_above_hull_meV_per_atom": 16, "magnetic_order": "none"}, "run_times": {"this_property": ["r²SCAN+rVV10 single point with band energies, 2 runs (9 atoms, 50 k-points): 6 s (bands at 1 k-point) and 11 s (bands at 35 k-points) on 4 vCPUs.", "r²SCAN+rVV10 single point with band energies, 4 runs (9 atoms, 50 k-points): from 9 s (bands at 271 k-points) to 17 s (bands at 320 k-points) on 16 vCPUs (AMD EPYC), summing to 55 s.", "BoltzTraP2, band interpolation and Boltzmann transport (9 atoms, 2 bands, 530 irreducible k-points): 4 s on 4 vCPUs (AMD EPYC).", "Together these used 16 vCPU-minutes."]}}